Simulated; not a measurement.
{"formula": "Mg5Ni6Sn", "space_group": "Cmmm", "property": "plasma frequency and Fermi velocity", "method": {"name": "r²SCAN", "program": "The DFT code and BoltzTraP2 26.3.1", "known_error": "In our tests on 28 metals, its plasma frequencies missed the measured ones by 13% in the median and were mostly too high, most of all in the magnets Fe and FeSn, at 1.7 and 2.6 times the measured."}, "notes": ["BoltzTraP2 interpolated the bands from 3860 irreducible k-points. The sums over the Fermi surface are at 300 K, without spin–orbit coupling. The plasma frequency is Drude's, unscreened. All electrons are taken to have one mean free path λ, which isn't calculated. Correlations that make electrons heavier are left out.", "These are the figures of the magnetic order that is given, and can change much with that order."], "caution": "The crystal's structure or ground state is in some doubt; see the notes after the results.", "structure": {"cell": {"a": 4.287, "b": 12.868, "c": 6.075}, "sites": [["Mg", "2a", 0, 0, 0], ["Mg", "4i", 0, 0.3323, 0], ["Mg", "4j", 0, 0.3306, 0.5], ["Ni", "4l", 0, 0.5, 0.2517], ["Ni", "8n", 0, 0.1653, 0.2512], ["Sn", "2d", 0, 0, 0.5]], "relaxed_in": "r²SCAN", "starting_structure": "a calculated one from the Alexandria database"}, "values": {"plasma_frequency_eV": 5.02, "rms_fermi_velocity_1e5_m_per_s": 4.81, "resistivity_times_mean_free_path_1e-16_ohm_m2": 11.6, "lowest_plasma_frequency_eV": 4.9, "highest_plasma_frequency_eV": 5.11, "resistivity_times_mean_free_path_along_best_axis_1e-16_ohm_m2": 11.0, "resistivity_times_mean_free_path_along_worst_axis_1e-16_ohm_m2": 12.1, "spin_polarisation_of_current_percent": 49}, "ground_state": {"method": "r²SCAN", "program": "dft", "energy_above_hull_meV_per_atom": 54, "magnetic_order": "ferromagnetic", "kind_of_order_is_decided_in_this_method": false}, "notes_on_the_results": {"notes": ["The plasma frequency is 5.11 eV along a, 5.04 along b and 4.90 along c, with a root mean square of 5.02.", "The resistivity times λ is 11.0 × 10⁻¹⁶ Ω m² along a, 11.8 along b and 12.1 along c, with a harmonic mean of 11.6.", "The mean plasma frequency is 4.34 eV for the majority spin and 2.52 eV for the minority spin, which add in squares. In these sums the two spins have 0.20 and 0.39 states per eV and atom, with root-mean-square velocities of 7.15 and 2.97 × 10⁵ m/s. With one relaxation time, the current's spin polarisation is 49%, in favour of the majority spin.", "The remaining notes are on the crystal's structure and ground state.", "The magnetic order is undecided, since the lowest states are too close to rank with confidence. DFT often gives a metal weak moments that the real one lacks, so this one's may not be real."]}, "run_times": {"this_property": ["r²SCAN single point with band energies, 18 runs (12 atoms, 540 k-points, spin-polarised): from 26 s (bands at 88 k-points) to 1.9 min (bands at 483 k-points) on 16 vCPUs, summing to 14 min.", "BoltzTraP2, band interpolation and Boltzmann transport, 4 runs (12 atoms, 16 bands): from 15 s (88 irreducible k-points) to 26 s (1,368 irreducible k-points) on 4 vCPUs (Intel Xeon), summing to 76 s.", "BoltzTraP2, band interpolation and Boltzmann transport (12 atoms, 16 bands, 3,860 irreducible k-points): 73 s on 32 vCPUs (AMD EPYC).", "Together these used 4.5 vCPU-hours."]}}